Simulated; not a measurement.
{"property": "capture of carriers at a defect's level", "host": "Hf₀.₅Zr₀.₅O₂ in hafnia's polar orthorhombic form, with Hf and Zr in alternate (001) planes", "formula": "HfZrO4", "space_group": "Pc", "defect": "Ga on a site of Hf next to Y on a site of Zr", "symbol": "Ga_Hf–Y_Zr", "level": "(+2/+1)", "series": ["Capture at the levels of Ga_Hf–Y_Zr in Hf₀.₅Zr₀.₅O₂ in hafnia's polar orthorhombic form, with Hf and Zr in alternate (001) planes", "Capture at the (+2/+1) level of Ga_Hf in Hf₀.₅Zr₀.₅O₂ in hafnia's polar orthorhombic form, with Hf and Zr in alternate (001) planes, alone and with a neighbouring defect", "Capture at the (+2/+1) level of Y_Zr in Hf₀.₅Zr₀.₅O₂ in hafnia's polar orthorhombic form, with Hf and Zr in alternate (001) planes, alone and with a neighbouring defect"], "method": "Every value is calculated by DFT, and not measured, in our plane-wave PAW DFT code. Each is under its method's name: the screened hybrid HSE06; DD-r²SCAN, which is r²SCAN with a share of 1/ε∞ = 0.205 of unscreened exact exchange; the middle-range hybrid HISS; or plain r²SCAN, whose gap is too narrow. The cell has 144 sites, on r²SCAN's lattice, with one mean-value k-point and smooth cutoffs centred on 510 eV (HSE06 and HISS) and 540 eV (DD-r²SCAN and r²SCAN). Each charge's start came from a search of many sites, shapes and spins in r²SCAN and HSE06, on an earlier build. HSE06 relaxed those starts. To find two states that a downhill path joins, one charge's structure is then given the other charge and relaxed. Each method relaxed both states at those spins, and followed each along the line through the minima, with closed shells kept unpolarised. Lower electronic states were searched for at both minima's structures, and not at the other points. The points take a looser SCF tolerance than the default, which moved a test's energy by under 0.2 meV. Where the carrier leaves its orbital on the defect, the difference of the two curves is extended as a straight line. Levels have Kumagai and Oba's correction (Phys. Rev. B 89, 195205), and count from that method's own band edges. The ions beyond the cell are added, as a second vibration that a point charge displaces, to the relaxation energies, Huang–Rhys factors, light, barriers and cross-sections. Cross-sections follow Alkauskas, Yan and Van de Walle (Phys. Rev. B 90, 075202), on each method's anharmonic curves. All take HSE06's electron–phonon coupling with the bands within 26 meV of the edge, uncorrected for the cell's charge, and a point charge's Sommerfeld factor at HSE06's harmonic mean mass. That analysis is by our own code. There is no spin–orbit coupling, dispersion term, vibrational entropy or narrowing of the gap by vibrations.", "lab_check": {"result": "This kind missed most of the marks that were set before it was compared with measurements. Only its levels passed. The figures are HSE06's, mostly for Si, Ge and GaN, and no gate oxide or silicon nitride was checked.", "levels": "Passed in HSE06 and DD-r²SCAN, and missed in the other two. 55 of 57 were found, and missed by 0.13 eV on average (10% of the gap), and by up to 0.67. DD-r²SCAN's missed by 0.13, HISS's by 0.18 and r²SCAN's by 0.28. Differences within a host missed by 0.14 eV, which is 90% of their mean size, though those over 0.2 eV had the right sign in 93% of pairs. The only three in oxides (Ga₂O₃ and ZnO) were all about 0.4 eV too shallow (34 to 71% of their depth). HSE06's gaps of GaN and AlN are 8% too narrow, and the other hybrids' 5 to 16% too wide. Oxides' gaps may be further off.", "relaxation_energies": "Missed. 20 were too large by 0.17 eV on average (53% of the measured mean), as an offset and not a factor, and the other hybrids' were larger still. In GaN about 0.07 eV of that comes from how the measured ones are defined. Changes within a host were good to 28%, and those over 0.1 eV had the right sign in 96% of pairs. Ten phonon energies were 37% too low, largely as they leave out the ions beyond the cell.", "light": "Missed. All 16 energies were too low, by 0.45 eV on average (17%; DD-r²SCAN's missed by 12% and HISS's by 11%) and by up to 1.3 in ZnO, though changes over 0.2 eV within a host all had the right sign. Ten widths in GaN were within 11% on average, but their order was unreliable.", "cross_sections": "Missed badly. 30 of 44 got a value. The 16 that release under three times their relaxation energy were off by a median factor of 10, and by up to 10⁵. The other 14 were off by a median factor of about 6,000, and by up to 10¹⁰ or more, nearly all too low, as were all 7 at attractive centres.", "barriers": "Missed. The cross-sections' own had a value for only 11, which missed by 0.02 eV on average, or as much as their size. Of the 16 classical barriers on the curves, 8 were under 0.1 eV, and the rest were 0.12 to 2.3 eV. So a high barrier or a small cross-section here doesn't show that the real capture is slow."}, "known_error": "A random sample, of 69 levels of 25 defects, was repeated in HSE06 in a cell about twice as large, at one k-point. In gaps over 2 eV the levels moved by 0.3% of the gap on average, the relaxation energies by 1.5% of their mean and the barriers by 5% of theirs. In narrower gaps those were 1.3%, 7% and 27%, the last mostly in a few cases. Cross-sections typically moved under twofold, but at worst by over 10⁵ (in Ge). By the later, fuller set of those repeats, about one in nine distances between the minima, and one in seven Huang–Rhys factors, moved by 10% or more. Searching 26 crossings in all coordinates changed their barriers by about 20% of their mean, and lowered 5 by over 0.1 eV. In a small cell, VASP's HSE06 repeated 172 sums of the two relaxation energies to 0.3% of their mean in the wider gaps, and to 0.5% in the narrower. In one more it ended in another electronic state, and was 55% higher. A barrier that rests on an extended curve is rough. Searching 61 defects again, with three times the random moves, found a lower state at 7 of their 183 stable charges (4%).", "definitions": "Q is the mass-weighted distance along the straight line from the higher charge's minimum (x = 0) to the lower's (x = 1). A charge's relaxation energy is its energy at the other's structure above its own minimum. Its phonon energy is from the cell's curvature along Q about that minimum, and its Huang–Rhys factor counts the phonons in its relaxation. A barrier on the curves is the least classical energy at which the two states meet, with the carrier at its band's edge. Tunnelling or a crossing off the line can make a real activation energy far lower, and a repulsive centre's field adds to it. Marcus's is (released − λ)²/4λ, for the mean relaxation energy λ, where the two are within twofold. A capture is inverted if it releases more than the final charge's relaxation energy. Light's energies are vertical ones, between the level and that band's edge. They're given where they lie in the gap and both charges keep the carrier on the defect, and don't show that it glows. A width is at half height, for a Gaussian. It takes one vibration along the line for all those in the cell, and so is narrower than they would give wherever soft and stiff ones both take part. A cross-section is for direct capture by many phonons alone, into one final structure, and is the coefficient over √(3kT/m), with the density-of-states mass. It leaves out capture through excited or hydrogen-like states, other vibrations, Auger capture and light, so a real one can be far larger. The carrier is taken to be in its band, though many oxides trap holes by themselves. A host's atom between the sites, with an empty site beside it, has sometimes just swung aside by about 1 Å, with its bonds whole. A small v is a vacancy.", "notes_with_values_in_HSE06_unless_they_name_another_method": ["In this host HSE06 traps a hole with no defect, about 0.35 eV from its band's edge. So a defect binds one only by as much as its level is deeper than that.", "Some of these results are doubtful; see the notes after them."], "band_gap_eV": {"HSE06": 5.62, "DD-r²SCAN": 6.33, "HISS": 6.49, "r²SCAN": 4.47}, "level_above_valence_band_eV": {"HSE06": 0.42, "DD-r²SCAN": 0.78, "HISS": 0.88, "r²SCAN": -0.22}, "distance_between_the_minima_u½Å": {"HSE06": 3.23, "DD-r²SCAN": 3.35, "HISS": 3.48, "r²SCAN": 2.41}, "longest_move_of_an_atom_Å": {"HSE06": 0.16, "DD-r²SCAN": 0.17, "HISS": 0.17, "r²SCAN": 0.12}, "part_of_each_relaxation_energy_from_ions_beyond_the_cell_eV": 0.29, "states": [{"charge": 2, "net_spin_μB": 2, "structure_in_HSE06": "One Ga lies 0.41 Å from a 7-fold site of Hf, with 6 O at 1.86 to 2.31 Å. One Y lies on a 7-fold site of Zr, with 8 O at 2.15 to 3.03 Å. Those two atoms are 3.59 Å apart. Of the host's other atoms, these have drawn together: O–O from 2.72 to 1.46 Å. Of the host's other atoms, these have drawn apart: O–Hf from 2.14 to 3.21 Å.", "relaxation_is_a_rough_one_from_an_extended_curve_in": "HSE06, DD-r²SCAN, HISS and r²SCAN", "relaxation_energy_eV": {"HSE06": 1.1, "DD-r²SCAN": 1.15, "HISS": 1.35, "r²SCAN": 0.55}, "phonon_energy_meV": {"HSE06": 26, "DD-r²SCAN": 26, "HISS": 27, "r²SCAN": 21}, "Huang_Rhys_factor": {"HSE06": 35.0, "DD-r²SCAN": 36.0, "HISS": 42.0, "r²SCAN": 16.0}}, {"charge": 1, "net_spin_μB": 1, "structure_in_HSE06": "One Ga lies 0.40 Å from a 7-fold site of Hf, with 6 O at 1.86 to 2.34 Å. One Y lies on a 7-fold site of Zr, with 8 O at 2.16 to 3.03 Å. Those two atoms are 3.60 Å apart. Of the host's other atoms, these have drawn together: O–O from 2.72 to 1.45 Å. Of the host's other atoms, these have drawn apart: O–Hf from 2.14 to 3.21 Å.", "relaxation_energy_eV": {"HSE06": 1.26, "DD-r²SCAN": 1.34, "HISS": 1.44, "r²SCAN": 0.74}, "phonon_energy_meV": {"HSE06": 29, "DD-r²SCAN": 29, "HISS": 29, "r²SCAN": 30}, "Huang_Rhys_factor": {"HSE06": 37.0, "DD-r²SCAN": 40.0, "HISS": 43.0, "r²SCAN": 19.0}}], "electron_capture": {"reaction": "Ga_Hf–Y_Zr(+2) + e⁻ → Ga_Hf–Y_Zr(+1)", "centre": "attractive", "energy_released_eV": {"HSE06": 5.2, "DD-r²SCAN": 5.55, "HISS": 5.61, "r²SCAN": 4.69}, "barrier_rests_on_an_extended_curve_in": "HSE06, DD-r²SCAN, HISS and r²SCAN", "barrier_on_the_curves_eV": {"HSE06": "over 2.5", "DD-r²SCAN": "over 2.5", "HISS": "over 2.5", "r²SCAN": "over 2.5"}, "Marcus's_barrier_eV": {"HSE06": "over 2.5", "DD-r²SCAN": "over 2.5", "HISS": "over 2.5", "r²SCAN": "over 2.5"}, "emitted_light_eV": {"HSE06": 3.94, "DD-r²SCAN": 4.21, "HISS": 4.17, "r²SCAN": 3.95}, "its_width_at_0_K_eV": {"HSE06": 0.53, "DD-r²SCAN": 0.54, "HISS": 0.55, "r²SCAN": 0.42}, "doubts_on_the_cross_section": "In HSE06 the capture releases over three times its relaxation energy, where one vibration gives far too little, and other routes usually take over. An attractive centre often captures much faster through its hydrogen-like states.", "direct_multiphonon_cross_section_at_300_K_cm²": {"HSE06": "under 1e-24", "DD-r²SCAN": "under 1e-24", "HISS": "under 1e-24", "r²SCAN": "under 1e-24"}, "in_HSE06": {"coupling_eV_per_u½Å": 0.0086, "coupling_taken_at": "Ga_Hf–Y_Zr(+2)", "Sommerfeld_factor_at_300_K": 18.0}}, "hole_capture": {"reaction": "Ga_Hf–Y_Zr(+1) + h⁺ → Ga_Hf–Y_Zr(+2)", "centre": "repulsive", "energy_released_eV": {"HSE06": 0.42, "DD-r²SCAN": 0.78, "HISS": 0.88, "r²SCAN": -0.22}, "barrier_rests_on_an_extended_curve_in": "HSE06, DD-r²SCAN, HISS and r²SCAN", "barrier_on_the_curves_eV": {"DD-r²SCAN": 0.03, "HISS": 0.04}, "Marcus's_barrier_eV": {"HSE06": 0.12, "DD-r²SCAN": 0.04, "HISS": 0.05, "r²SCAN": 0.29}, "absorbed_light_that_frees_the_carrier_eV": {"HSE06": 1.68, "DD-r²SCAN": 2.12, "HISS": 2.33, "r²SCAN": 0.52}, "direct_multiphonon_cross_section_at_300_K_cm²": {"HSE06": 7.7e-18, "DD-r²SCAN": 1.8e-16, "HISS": 1.2e-16, "r²SCAN": 2.2e-21}, "its_range_among_the_hybrids_in_decades": 1.4, "in_HSE06": {"coupling_eV_per_u½Å": 0.033, "coupling_taken_at": "Ga_Hf–Y_Zr(+2)", "Sommerfeld_factor_at_300_K": 0.016, "coefficient_at_300_K_cm³_per_s": 5.7e-11, "cross_section_cm²": {"150 K": 3.9e-19, "450 K": 3.1e-17}, "its_activation_energy_near_300_K_eV": 0.1}}, "agreement_between_methods": {"the_level_lies": {"in the gap's lower half": "HSE06, DD-r²SCAN and HISS", "outside the gap": "r²SCAN"}, "the_lower_barrier_on_the_curves_is": {"the hole's": "HSE06, DD-r²SCAN, HISS and r²SCAN"}, "the_electron's_capture_is": {"inverted": "HSE06, DD-r²SCAN, HISS and r²SCAN"}, "the_hole's_capture_is": {"not inverted": "HSE06, DD-r²SCAN, HISS and r²SCAN"}, "range_of_λ_among_the_hybrids_as_percent_of_its_mean": 17}, "atoms_in_HSE06": {"orbital_that_takes_the_carrier": "By Löwdin's projections at x = 0.5 and one k-point, which can make like atoms differ, it has 61% on O13 (mostly p), 8% on O15 (mostly p) and 5% on O14 (mostly p), and 19% on the half of the atoms that is furthest from the defect.", "bonds_and_near_distances_that_change_most_Å_from_+2_to_+1": ["Zr1–O13 2.301 → 2.159", "Hf1–O13 2.263 → 2.132", "Hf2–O16 2.127 → 2.247", "Hf2–O13 2.127 → 2.011", "Zr1–O8 2.139 → 2.213", "Hf3–O15 2.191 → 2.120"], "columns": "atom | place at x = 0, in Å from the defect's middle | move to x = 1, in Å | moments at x = 0 and 1, in μB | Bader charges likewise", "nearest_atoms": ["Ga1 | -1.10 -0.12 1.42 | -0.01 -0.01 -0.01 | 0.00 0.00 | 2.04 2.04", "Y1 | 1.10 0.12 -1.42 | 0.01 0.00 0.00 | 0.01 0.01 | 2.29 2.28", "O1 | -2.52 -0.91 2.31 | 0.00 0.01 0.02 | 0.01 0.00 | -1.36 -1.36", "O2 | -1.20 1.49 0.36 | 0.01 0.01 0.01 | 0.00 0.00 | -0.72 -0.72", "O3 | 0.11 -1.28 2.46 | 0.00 -0.01 0.01 | 0.00 0.00 | -1.37 -1.37", "O4 | -0.27 -1.25 -0.01 | 0.05 0.05 0.01 | 0.03 0.00 | -1.37 -1.38", "O5 | -0.65 1.07 2.97 | 0.00 0.00 -0.01 | 0.00 0.00 | -1.34 -1.35", "O6 | 1.97 1.91 -2.24 | 0.01 0.01 0.00 | 0.01 0.01 | -1.37 -1.38", "O7 | 2.50 -0.94 -0.11 | 0.02 0.01 -0.01 | 0.00 0.00 | -1.39 -1.40", "O8 | -0.03 -1.27 -2.75 | 0.01 -0.01 0.01 | 0.00 0.00 | -1.40 -1.41", "O9 | 0.26 1.41 0.33 | 0.00 0.03 -0.02 | 0.00 0.00 | -0.79 -0.79", "O10 | 2.74 -0.94 -2.75 | 0.01 0.00 0.00 | 0.00 0.00 | -1.39 -1.39", "O11 | -0.84 1.22 -2.33 | 0.00 0.00 0.00 | 0.29 0.30 | -1.18 -1.17", "O12 | -2.91 -1.08 -0.25 | 0.02 0.07 0.03 | 0.01 0.00 | -1.34 -1.34", "Zr1 | -1.52 -2.17 -1.49 | -0.01 -0.04 0.10 | 0.00 0.00 | 2.74 2.75", "Hf1 | -3.90 -2.19 1.16 | 0.08 -0.07 -0.04 | 0.00 0.00 | 2.78 2.78", "O13 | -2.11 -3.34 0.40 | 0.01 0.06 0.00 | 0.75 0.00 | -0.86 -1.37", "O14 | 0.49 -3.92 0.37 | 0.05 0.01 -0.01 | 0.04 0.00 | -1.36 -1.38", "Hf2 | -1.12 -5.07 1.14 | -0.07 0.14 -0.04 | 0.00 0.00 | 2.77 2.78", "O15 | -4.64 -3.89 0.35 | -0.09 -0.02 0.00 | 0.07 0.00 | -1.34 -1.38", "O16 | 0.07 -6.33 2.38 | -0.01 0.02 -0.01 | 0.00 0.00 | -1.38 -1.38", "Hf3 | -6.43 -4.91 1.10 | -0.01 0.00 0.00 | 0.00 0.00 | 2.79 2.78"]}, "curves_in_HSE06": {"columns": "x | Q in u½Å | the cell's energy in eV above its own minimum, of Ga_Hf–Y_Zr(+2) | of Ga_Hf–Y_Zr(+1). Brackets mark a point that the curve leaves out, as one charge's electrons are changing their state there or before it, and a dash one that wasn't obtained.", "points": ["-1.73 | -5.59 | 2.603 | –", "-1.27 | -4.12 | 1.402 | –", "-0.84 | -2.71 | 0.604 | –", "-0.42 | -1.35 | 0.148 | (1.284)", "0.00 | 0.00 | 0.000 | 0.977", "0.25 | 0.81 | 0.051 | 0.558", "0.50 | 1.62 | 0.196 | 0.252", "0.75 | 2.43 | (0.414) | 0.064", "1.00 | 3.23 | (0.605) | 0.000", "1.37 | 4.43 | (0.740) | 0.148", "1.74 | 5.64 | – | 0.612", "2.11 | 6.83 | – | 1.414", "2.48 | 8.03 | – | 2.617"]}, "host_crystal": {"primitive_cell_Å": ["0.0000 5.0511 0.0000", "-0.0077 0.0000 5.0781", "5.2654 0.0000 -0.0080"], "supercell_matrix": [[-2, 1, -1], [1, -2, -1], [-1, -2, 1]], "nearest_image_Å": 12.5, "means_over_directions_in_r²SCAN": {"optical_permittivity": 4.88, "static_permittivity": 23.6, "mean_longitudinal_optical_phonon_meV": 83}, "masses_of_one_band_and_valley_in_HSE06": {"electron": {"density_of_states": 1.8, "harmonic_mean": 1.8}, "hole": {"density_of_states": 2.5, "harmonic_mean": 1.7}}}, "notes_on_the_results": {"notes_with_values_in_HSE06_unless_they_name_another_method": ["The search for starts, in HSE06 or r²SCAN, met a state well under its own lowest Ga_Hf–Y_Zr(+2), at this charge or another, in which the host had rearranged further or another defect had formed. That state wasn't taken as a start.", "The search for starts, in HSE06 or r²SCAN, met a state well under its own lowest Ga_Hf–Y_Zr(+1), at this charge or another, in which the host had rearranged further or another defect had formed. That state wasn't taken as a start.", "In r²SCAN the level lies outside the gap, so one of the two charges would give up its carrier to a band.", "With no defect, this host traps two holes in HSE06 as an O–O bond, and this level is little deeper than that, if at all. "]}, "run_times": ["HSE06 relaxation and search for lower electronic states in our DFT code, 3 runs (144 atoms): 41 to 55 s each on one H100.", "HSE06 in our DFT code: both charges' relaxations, the points of both curves, and the searches for lower electronic states (144 atoms): 336 s on one H100.", "HSE06 relaxation of the perfect supercell, and band edges in the primitive cell, in our DFT code (144 atoms): 24 s on one H200.", "HSE06 electron–phonon couplings with the band edges in our DFT code (144 atoms): 107 s on one H100.", "DD-r²SCAN in our DFT code: both charges' relaxations, the points of both curves, and the searches for lower electronic states (144 atoms): 359 s on one H100.", "DD-r²SCAN relaxation of the perfect supercell, and band edges in the primitive cell, in our DFT code (144 atoms): 24 s on one H200.", "HISS in our DFT code: both charges' relaxations, the points of both curves, and the searches for lower electronic states (144 atoms): 326 s on one H100.", "HISS relaxation of the perfect supercell, and band edges in the primitive cell, in our DFT code (144 atoms): 34 s on one H200.", "r²SCAN in our DFT code: both charges' relaxations, the points of both curves, and the searches for lower electronic states (144 atoms): 1,344 s on 32 vCPUs (Intel Xeon 6975P-C).", "r²SCAN relaxation of the perfect supercell, and band edges in the primitive cell, in our DFT code (144 atoms): 17 s on 32 vCPUs (AMD EPYC)."]}